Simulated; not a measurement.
{"formula": "CaCdSn2Se4", "space_group": "P2/m", "property": "point defect", "of": {"defect": "Sn on Cd's site"}, "method": {"name": "HSE06 supercell at one k-point, with the atoms held where r²SCAN+rVV10 left them after a search in PBEsol, and corrected for its size", "program": "VASP 6.6.1, with our DFT code for the band gap and the permittivities, and pydefect 0.10.1 for the correction", "known_error": "This sort of defect wasn't checked systematically, but donors' levels deeper than 0.1 eV were 0.3 eV from measured ones on average, and anion vacancies' 0.5 eV; those tests had no host whose gap r²SCAN closes."}, "notes": ["VASP then ran HSE06 on one of the defect's structures and on the perfect cell, with the atoms held. Those are the states that were stable in r²SCAN or might become so, and the hybrid hasn't tested any other charge. The valence-band top is the perfect cell's highest level, moved by r²SCAN's step from its k-point to the true top, and the gap of 0.3 eV is HSE06's by our DFT code.", "Only the nearest neighbours are listed, so longer bonds may be left out.", "The values leave out spin–orbit coupling."], "caution": "Some of these results are doubtful; see the notes after them.", "structure": {"cell": {"a": 7.232, "b": 4.174, "c": 7.271, "beta": 109.65}, "sites": [["Ca", "1a", 0, 0, 0], ["Cd", "1e", 0.5, 0.5, 0], ["Sn", "1f", 0, 0.5, 0.5], ["Sn", "1g", 0.5, 0, 0.5], ["Se", "2m", 0.2599, 0, 0.764], ["Se", "2n", 0.2494, 0.5, 0.2411]], "relaxed_in": "r²SCAN+rVV10", "starting_structure": "a calculated one from the Alexandria database"}, "values": {"host_band_gap_eV": 0.27, "stable_charges": [0], "further_charges_may_be_stable": true, "transition_levels": []}, "ground_state": {"method": "r²SCAN+rVV10", "program": "our DFT code", "energy_above_hull_meV_per_atom": 81, "magnetic_order": "none"}, "notes_on_the_results": {"notes": ["Charges from +2 to 0 were calculated, in a supercell of 48 atoms whose images lie 11.0 Å apart. There, at one mean-value k-point, away from Γ, VASP relaxed twelve defect structures with PBEsol, and then, with r²SCAN+rVV10, the best at each charge that the defect held. A relaxation stops, often at its first step in the second functional, once it is predicted to gain under 4 meV more in the first or 8 meV in the second, and that gain is counted. One that runs out of steps may have up to 50 meV left. The size correction (after Kumagai and Oba) uses a static permittivity of 91 to 124 by axis, from our DFT code's perturbation theory with r²SCAN. That functional gives this crystal next to no gap, so the permittivity is a rough one, from a coarse k-mesh that avoids the points of high symmetry, and with the response to a field in HSE06.", "The defect is neutral at every Fermi level, with no level found in the gap. No positive state was found to be stable in the gap. No negative state was found to be stable in the gap.", "Counting from the valence-band top, the study from r²SCAN+rVV10's energies, in the same gap, has no level in the gap.", "At a charge of 0, it has 6 Se at 2.76 to 3.19 Å, where Cd had 6 Se at 2.88 to 2.91 Å.", "No run was made at a negative charge, since the search stops where PBEsol shows no level of the defect's own for more electrons, so such a state isn't ruled out.", "In r²SCAN+rVV10 the crystal's bands meet or nearly do, so its step to the valence-band top is rough.", "The remaining notes are on the crystal's structure and ground state.", "The ground state's bands, in r²SCAN+rVV10, touch or overlap only slightly, and that functional can close a real gap."]}, "run_times": {"this_property": ["Our DFT code, r²SCAN single point, 2 runs (8 atoms): 12 s (48 k-points) and 30 s (200 k-points) on 4 vCPUs (Intel Xeon).", "Our DFT code, r²SCAN single point with band energies, 2 runs (8 atoms, 120 k-points): 12 s (bands at 193 k-points) and 49 s (bands at 951 k-points) on 16 vCPUs.", "Our DFT code, r²SCAN single point with band energies, 2 runs (8 atoms): 22 s (120 k-points, bands at 10 k-points) and 24 s (96 k-points, bands at 4 k-points) on 4 vCPUs (Intel Xeon).", "Our DFT code, HSE06 single point with band energies, 2 runs (8 atoms, 80 k-points): 1.9 min (bands at 2 k-points) and 3.8 min (bands at 5 k-points) on 16 vCPUs.", "Our DFT code, r²SCAN DFPT permittivity and Born charges with their ground state (8 atoms, 48 k-points): 2.9 min on 16 vCPUs (Intel Xeon).", "Our DFT code, HSE06 DFPT permittivity and Born charges with their ground state (8 atoms, 48 k-points): 14 min on 32 vCPUs (Intel Xeon).", "Our DFT code, r²SCAN DFPT Γ-point phonons with their ground state (8 atoms, 48 k-points): 8.3 min on 16 vCPUs (Intel Xeon).", "pydefect, finite-size charge corrections, 8 runs: 2 to 3 s each on 4 vCPUs (AMD EPYC), summing to 21 s.", "Its runs, timed or not, include those on the perfect crystal, and the semilocal search for the defect's structures."]}}